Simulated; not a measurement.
{"formula": "InVF6", "space_group": "Fm-3m", "property": "band gap", "method": {"name": "HSE06, without phonons or spin–orbit coupling", "program": "dft", "known_error": "In our tests on 44 magnetic insulators of 3d metals, HSE06 missed the measured gap, mostly an edge of absorption, by 0.7 eV on average, and was usually too wide."}, "notes": ["The least direct gap is taken within one spin.", "Excitations within a partly filled d shell can absorb light far below this gap.", "HSE06 with spin–orbit coupling isn't set up here for magnets.", "Spin–orbit coupling, which is left out, may change this gap.", "The remaining notes are on the crystal's structure and ground state.", "r²SCAN+U can choose the wrong magnetic order, or give one to a crystal that really has none."], "caution": "The crystal's structure or ground state is in some doubt; see the notes after the results.", "values": {"band_gap_eV": 3.67, "gap_type": "indirect", "valence_top_at": "X", "conduction_bottom_at": "L", "least_direct_gap_eV": 3.77, "least_direct_gap_at": "X", "band_gap_with_spin_orbit_eV": null, "sizes_of_the_largest_moments_within_atomic_spheres_μB": {"V": 1.55}}, "structure": {"cell": {"a": 8.011}, "sites": [["In", "4a", 0, 0, 0], ["V", "4b", 0.5, 0.5, 0.5], ["F", "24e", 0.258, 0, 0]], "relaxed_in": "r²SCAN+U (U = 1 eV on V)", "starting_structure": "a calculated one from the Alexandria database"}, "ground_state": {"method": "r²SCAN+U", "program": "dft", "energy_above_hull_meV_per_atom": 24, "band_gap_eV": 1.82, "magnetic_order": "ferromagnetic", "kind_of_order_is_decided_in_this_method": false}, "notes_on_the_results": {"notes": ["Both edges belong to the majority spin.", "The remaining notes are on the crystal's structure and ground state.", "The magnetic order is undecided, since the lowest states are too close to rank with confidence.", "The gap depends on the order: in r²SCAN+U and on the same k-points, another state, with opposed spins and no net moment, has a gap that is 0.10 eV wider."]}, "run_times": {"this_property": ["HSE06 single point (8 atoms, 4×4×4 k-mesh, spin-polarised): 40 s on 16 vCPUs (AMD EPYC)."]}}